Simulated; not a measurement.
{"formula": "NaCa2BiCl8", "space_group": "P2/m", "property": "refractive index and optical absorption", "method": {"name": "r²SCAN with spin–orbit coupling, by independent particles, with the shift that would give HSE06's gap without the coupling, and without excitons, local fields or phonons", "program": "dft", "known_error": "In our tests it missed 15 measured gaps of compounds of Tl, Pb or Bi by 0.4 eV on average, mostly too low, and eight refractive indices were 4% too high."}, "notes": ["Each transition is smeared by 0.1 eV, which limits how well an onset is placed.", "The remaining notes are on the crystal's structure and ground state.", "Without spin–orbit coupling, the gap in r²SCAN+rVV10 of a compound of Pb, Bi or Po can be far wider than the real one, as it is in PbTe and Bi₂Te₃.", "With spin–orbit coupling a gap in r²SCAN+rVV10 is usually too narrow, so it needn't be nearer the real one than the gap without."], "structure": {"cell": {"a": 6.156, "b": 8.268, "c": 6.482, "beta": 90.34}, "sites": [["Na", "1a", 0, 0, 0], ["Ca", "2l", 0.5, 0.2394, 0.5], ["Bi", "1b", 0, 0.5, 0], ["Cl", "2m", 0.2623, 0, 0.3394], ["Cl", "2n", 0.2581, 0.5, 0.3477], ["Cl", "4o", 0.2429, 0.2577, 0.843]], "relaxed_in": "r²SCAN+rVV10", "starting_structure": "a calculated one from the Alexandria database"}, "values": {"refractive_index_at_long_wavelengths": 1.84, "electronic_permittivity": 3.4, "refractive_index_at_589_nm": 1.91, "refractive_index_at_589_nm_by_polarisation": {"at 33° from c": 1.89, "at 32° from a": 1.9, "along b": 1.93}, "birefringence_at_long_wavelengths": 0.039, "birefringence_at_589_nm": 0.043, "abbe_number": 17, "onset_of_direct_absorption_at_1_per_μm_eV": 3.71, "onset_above_band_gap_eV": 0.06, "onset_of_direct_absorption_at_10_per_μm_eV": 3.76, "direct_absorption_at_589_nm_per_μm": 0, "efficiency_of_an_ideal_solar_cell_0.5_μm_thick_by_direct_absorption_percent": 0.5}, "ground_state": {"method": "r²SCAN+rVV10", "program": "dft", "energy_above_hull_meV_per_atom": 19, "magnetic_order": "none"}, "notes_on_the_results": {"notes": ["Every transition is moved up by 0.55 eV, which without the coupling would make the least direct gap 4.64 eV, as in HSE06. The coupling narrows r²SCAN's least direct gap by 0.93 eV, to 3.16 eV, which the shift makes 3.71 eV. It narrows r²SCAN's band gap by 0.99 eV, and the same change turns the 4.64 eV in HSE06 into 3.65 eV.", "All polarisations reach 1 per μm together, at 3.71 eV.", "Up to 11 eV, the mean ε₂, smoothed by 0.1 eV, has peaks of 2.3 at 4.0 eV, 2.9 at 5.5 eV, 3.3 at 6.0 eV and 3.3 at 7.7 eV.", "Without the coupling, by the same functional and shift, absorption would reach 1 per μm at 4.64 eV, which is at its band gap of 4.64 eV; the spread between polarisations would be 0.48 eV; the index at 589 nm would be 1.86; the Abbe number would be 24.7; a film's efficiency would be 0.0%."]}, "run_times": {"this_property": ["r²SCAN single point, 2 runs (12 atoms): 9 s (36 k-points) and 23 s (108 k-points) on 4 vCPUs (Intel Xeon).", "r²SCAN single point with band energies (12 atoms, 36 k-points, bands at 73 k-points): 10 s on 16 vCPUs (Intel Xeon).", "r²SCAN single point with band energies (12 atoms, 36 k-points, bands at 20 k-points): 15 s on 4 vCPUs (Intel Xeon).", "HSE06 single point with band energies (12 atoms, 3×3×3 k-mesh, bands at 8 k-points): 29 s on 16 vCPUs (Intel Xeon).", "r²SCAN+SOC single point with band energies (12 atoms, 36 k-points, with a search for the band edges over many further k-points): 14 s on 16 vCPUs (Intel Xeon).", "r²SCAN+SOC single point with independent-particle optics (12 atoms, 32 k-points, 864-point k-mesh for the optics, 240 bands): 4.4 min on 16 vCPUs (Intel Xeon).", "r²SCAN single point with independent-particle optics (12 atoms, 32 k-points, 864-point k-mesh for the optics, 120 bands): 54 s on 16 vCPUs (Intel Xeon).", "r²SCAN single point with independent-particle optics (12 atoms, 60 k-points, 120 bands, k·p interpolation between the k-points): 56 s on 4 vCPUs (Intel Xeon).", "Together these used 1.8 vCPU-hours."]}}